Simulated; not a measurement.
{"material": "amorphous La₀.₈Hf₀.₂O₁.₆ on GaN", "family": "amorphous insulators on GaN and silicon carbide", "design": {"channel": "GaN", "host": "La", "guest": "Hf", "share": 0.2, "nitrogen": 0}, "what": "one cell of amorphous La₀.₈Hf₀.₂O₁.₆", "formula": "Hf7La28O56", "method": "Quenched from the melt with the learned potential PET-MAD, which also gave the vibrations, and relaxed with its cell in r²SCAN (our DFT code). The gap with vibrations is from one snapshot, so its difference from the gap at rest is noisy. A gap is at Γ. It passes over one filled level for every 20 anions, and up to as many empty ones that are spread over fewer than ten atoms. The optical permittivity is from r²SCAN in VASP.", "check_against_measurements": {"summary": "Barriers for holes were compared with 18 photoemission values from three groups, mostly of simple oxides on GaN. A change of insulator within one group's values was 0.63 eV off, against 1.03 eV for predicting no change, but among the metal oxides alone it was hardly better than predicting no change. Barriers for electrons failed the same check (1.6 eV off, no better than no change), and oxynitrides, the interface's own dipole and the other properties are unchecked.", "properties": {"barrier for holes": {"bar": "missed, with an error in a change of 0.63 eV, where 0.5 was allowed and predicting no change gives 1.03", "least_change_taken_as_resolved": "0.65 eV"}}, "failed": {"barrier for electrons": "an error in a change of 1.63 eV, against a bar of 0.50 and 1.60 for predicting no change"}}, "known_limit": "Against 12 measured cases on GaN and SiC, ten of this method's conduction edges were within about 0.8 eV, as often high as low. MgO's was about 3 eV too low, and that of an oxide of Al and Ti 1.5 eV too high. So a change in the barrier for electrons between insulators was no better than predicting none.", "caveats": ["By our own rule, a cell is partly crystallised if its cations' strongest Bragg peak is over half a perfect crystal's. Glassy ones have 0.15 to 0.4 of it, and some lie between.", "The hybrid's gaps of these glasses can miss those of real films by about 2 eV either way. Silica's is 9.9 eV against a measured 8.9 (Afanas'ev and Stesmans, 2000), and MgO's barriers on GaN are 2.3 eV for holes and 0.1 for electrons, against a measured 1.2 and 2.8 (Supardan and colleagues, 2019)."], "quench_ps": 13.8, "partly_crystallised": true, "density_g_cm3": 6.792, "optical_permittivity_zz": 4.202, "gap_ev": {"r2scan": 3.885, "hse06": 4.858, "dielectric_dependent_pbe0": 5.494, "dielectric_dependent_pbe0_with_vibrations": 5.104}, "cations": {"Hf": {"anions_around": 5.571, "median_bond_angstrom": 2.068}, "La": {"anions_around": 6.929, "median_bond_angstrom": 2.498}}, "largest_force_left_ev_angstrom": 0.027, "structure_from_learned_potential": {"lattice_angstrom": [[11.392, 0.0, 0.0], [0.0, 11.392, 0.0], [0.0, 0.0, 11.392]], "sites_fractional": [["O", 0.9205, 0.422, 0.5623], ["La", 0.1164, 0.9594, 0.64], ["O", 0.8228, 0.413, 0.8318], ["O", 0.7369, 0.248, 0.6187], ["La", 0.7405, 0.4879, 0.6087], ["La", 0.8494, 0.2496, 0.4406], ["O", 0.6439, 0.7988, 0.5397], ["O", 0.8168, 0.6654, 0.7092], ["Hf", 0.1045, 0.766, 0.3182], ["O", 0.1944, 0.0706, 0.8245], ["La", 0.0815, 0.5395, 0.6552], ["O", 0.789, 0.7952, 0.9709], ["O", 0.5621, 0.962, 0.7083], ["O", 0.9937, 0.5813, 0.9232], ["O", 0.905, 0.9208, 0.6999], ["La", 0.2876, 0.7342, 0.8296], ["La", 0.5061, 0.3278, 0.3482], ["O", 0.0009, 0.1444, 0.563], ["O", 0.3109, 0.3605, 0.3373], ["O", 0.1021, 0.3396, 0.7169], ["O", 0.5328, 0.7992, 0.9551], ["La", 0.9559, 0.7718, 0.8423], ["La", 0.3022, 0.5573, 0.3938], ["O", 0.0388, 0.1115, 0.1275], ["La", 0.9336, 0.5121, 0.3252], ["O", 0.5102, 0.5296, 0.2203], ["La", 0.3824, 0.0828, 0.7316], ["O", 0.7941, 0.9972, 0.4596], ["O", 0.4209, 0.3855, 0.8964], ["La", 0.1473, 0.6093, 0.0649], ["O", 0.6661, 0.768, 0.2127], ["Hf", 0.8206, 0.7603, 0.1382], ["O", 0.4119, 0.7051, 0.4995], ["O", 0.4835, 0.6851, 0.739], ["Hf", 0.4841, 0.8088, 0.6212], ["O", 0.7899, 0.6249, 0.4361], ["O", 0.1377, 0.8027, 0.964], ["Hf", 0.4603, 0.1381, 0.0954], ["O", 0.1779, 0.1421, 0.3392], ["O", 0.5244, 0.4781, 0.4903], ["La", 0.8475, 0.1414, 0.0711], ["O", 0.4814, 0.1293, 0.2826], ["La", 0.4094, 0.4707, 0.6824], ["O", 0.7693, 0.3382, 0.0567], ["O", 0.2417, 0.543, 0.7941], ["O", 0.3445, 0.2744, 0.6857], ["La", 0.152, 0.2901, 0.1957], ["La", 0.9996, 0.0385, 0.3228], ["O", 0.4995, 0.1298, 0.9169], ["O", 0.019, 0.4569, 0.1394], ["O", 0.0428, 0.8701, 0.4516], ["La", 0.666, 0.9831, 0.2917], ["O", 0.7204, 0.402, 0.317], ["O", 0.3826, 0.9725, 0.1089], ["La", 0.1847, 0.0002, 0.0362], ["O", 0.2745, 0.068, 0.5471], ["La", 0.2243, 0.3089, 0.8757], ["O", 0.5973, 0.5074, 0.9969], ["La", 0.6293, 0.3161, 0.8813], ["O", 0.3315, 0.8785, 0.6858], ["O", 0.1065, 0.7516, 0.7065], ["O", 0.6345, 0.0573, 0.0988], ["O", 0.2911, 0.1852, 0.0617], ["La", 0.1814, 0.2609, 0.5206], ["Hf", 0.4206, 0.4679, 0.0493], ["La", 0.6465, 0.6492, 0.8628], ["O", 0.238, 0.4679, 0.5543], ["La", 0.7432, 0.0428, 0.6472], ["O", 0.0909, 0.6202, 0.4235], ["La", 0.4502, 0.7788, 0.1394], ["Hf", 0.6735, 0.4539, 0.154], ["O", 0.3596, 0.6316, 0.0182], ["O", 0.248, 0.6923, 0.2432], ["La", 0.8526, 0.7897, 0.5369], ["O", 0.8135, 0.1499, 0.2678], ["O", 0.9832, 0.7056, 0.2099], ["O", 0.8026, 0.5689, 0.1245], ["O", 0.8567, 0.9216, 0.1923], ["O", 0.1589, 0.9183, 0.2439], ["La", 0.9274, 0.2561, 0.746], ["O", 0.4874, 0.8692, 0.3271], ["O", 0.019, 0.3273, 0.3569], ["O", 0.0037, 0.2955, 0.9494], ["La", 0.5905, 0.6631, 0.3888], ["La", 0.3279, 0.0046, 0.3515], ["Hf", 0.9129, 0.4387, 0.9888], ["O", 0.5233, 0.317, 0.1237], ["O", 0.6034, 0.4694, 0.7528], ["O", 0.2503, 0.4271, 0.0661], ["O", 0.7729, 0.1253, 0.8599], ["La", 0.6326, 0.9661, 0.9189]]}, "structure_after_r2scan": {"lattice_angstrom": [[11.256, -0.132, -0.13], [-0.132, 11.674, 0.019], [-0.13, 0.019, 11.232]], "sites_fractional": [["O", 0.9343, 0.4094, 0.5635], ["La", 0.1138, 0.9598, 0.6449], ["O", 0.831, 0.3935, 0.8196], ["O", 0.7353, 0.2417, 0.6215], ["La", 0.7571, 0.4758, 0.6232], ["La", 0.8421, 0.2462, 0.4395], ["O", 0.6609, 0.8009, 0.5155], ["O", 0.806, 0.6618, 0.7259], ["Hf", 0.0992, 0.7666, 0.3044], ["O", 0.2083, 0.0622, 0.817], ["La", 0.085, 0.5383, 0.6715], ["O", 0.7744, 0.7869, 0.9806], ["O", 0.572, 0.9357, 0.725], ["O", 0.9997, 0.5679, 0.9018], ["O", 0.8996, 0.9228, 0.7154], ["La", 0.3146, 0.7532, 0.8169], ["La", 0.4924, 0.3305, 0.3533], ["O", 0.0018, 0.1455, 0.5654], ["O", 0.2985, 0.3752, 0.3269], ["O", 0.1142, 0.3336, 0.7278], ["O", 0.4987, 0.8015, 0.9451], ["La", 0.9538, 0.7677, 0.8526], ["La", 0.3035, 0.5662, 0.3913], ["O", 0.0317, 0.0938, 0.1217], ["La", 0.9396, 0.5099, 0.3303], ["O", 0.5061, 0.517, 0.219], ["La", 0.4002, 0.0756, 0.6942], ["O", 0.8044, 0.0127, 0.4636], ["O", 0.4261, 0.382, 0.8898], ["La", 0.1566, 0.6017, 0.0451], ["O", 0.6345, 0.7888, 0.222], ["Hf", 0.7998, 0.7628, 0.1531], ["O", 0.4321, 0.7469, 0.4217], ["O", 0.4823, 0.6901, 0.6978], ["Hf", 0.4925, 0.8293, 0.575], ["O", 0.8089, 0.6113, 0.4597], ["O", 0.1522, 0.8001, 0.9561], ["Hf", 0.4655, 0.1363, 0.0993], ["O", 0.1845, 0.1475, 0.3329], ["O", 0.5021, 0.4922, 0.4845], ["La", 0.8425, 0.1464, 0.071], ["O", 0.4804, 0.1377, 0.2855], ["La", 0.4056, 0.4706, 0.684], ["O", 0.7814, 0.3512, 0.0588], ["O", 0.2532, 0.57, 0.7902], ["O", 0.3609, 0.2685, 0.6668], ["La", 0.1463, 0.2879, 0.1864], ["La", 0.9977, 0.0355, 0.3276], ["O", 0.4924, 0.1291, 0.913], ["O", 0.0155, 0.4644, 0.1322], ["O", 0.0374, 0.8658, 0.4427], ["La", 0.6646, 0.9903, 0.3121], ["O", 0.7055, 0.3906, 0.3295], ["O", 0.392, 0.9684, 0.1274], ["La", 0.1874, 0.9912, 0.0421], ["O", 0.2513, 0.0754, 0.5467], ["La", 0.2465, 0.2702, 0.8726], ["O", 0.6067, 0.5102, 0.9983], ["La", 0.6293, 0.3127, 0.8785], ["O", 0.3289, 0.876, 0.6518], ["O", 0.0714, 0.7494, 0.691], ["O", 0.6344, 0.0619, 0.1054], ["O", 0.2902, 0.1737, 0.066], ["La", 0.1742, 0.2686, 0.5177], ["Hf", 0.4235, 0.463, 0.0463], ["La", 0.63, 0.6561, 0.8482], ["O", 0.2345, 0.4743, 0.5541], ["La", 0.7358, 0.0356, 0.6484], ["O", 0.0933, 0.6262, 0.4124], ["La", 0.434, 0.7705, 0.1413], ["Hf", 0.672, 0.448, 0.159], ["O", 0.3686, 0.6219, 0.0168], ["O", 0.2411, 0.6912, 0.2265], ["La", 0.8673, 0.7827, 0.5511], ["O", 0.8093, 0.144, 0.2676], ["O", 0.9752, 0.7108, 0.1921], ["O", 0.7657, 0.5902, 0.2001], ["O", 0.8452, 0.912, 0.2198], ["O", 0.164, 0.9181, 0.2454], ["La", 0.9366, 0.2385, 0.7432], ["O", 0.5013, 0.9924, 0.4985], ["O", 0.0123, 0.3201, 0.3467], ["O", 0.0129, 0.2827, 0.9559], ["La", 0.6164, 0.6386, 0.3834], ["La", 0.3274, 0.0154, 0.3628], ["Hf", 0.9276, 0.4236, 0.9747], ["O", 0.5277, 0.3133, 0.117], ["O", 0.6057, 0.4708, 0.7532], ["O", 0.2524, 0.4166, 0.0522], ["O", 0.7658, 0.1227, 0.8661], ["La", 0.6225, 0.9614, 0.9281]]}, "run_times": ["r²SCAN and HSE06 on the channel's crystal in our DFT code (4 atoms): 11 s on 16 vCPUs (Intel Xeon).", "melt, quench and vibrations of the glass with PET-MAD, 6 runs (91 atoms): 1,328 to 1,493 s each on 4 vCPUs (AMD EPYC).", "r²SCAN relaxation of the glass in our DFT code, 6 runs (91 atoms): 168 to 348 s each on 16 vCPUs (AMD EPYC, Intel Xeon).", "levels of the glass in our DFT code, once with HSE06 and twice with dielectric-dependent PBE0, 6 runs (91 atoms): 283 to 843 s each on 16 vCPUs (AMD EPYC, Intel Xeon).", "melt and quench of the insulator on the channel with PET-MAD, 10 runs (268 atoms): 1,113 to 5,757 s each on 16 vCPUs (AMD EPYC).", "r²SCAN relaxation of the stack in our DFT code, 10 runs (358 atoms): 402 to 1,560 s each on 16 vCPUs (Intel Xeon)."]}